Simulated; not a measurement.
{"formula": "Ti2Pd9Te", "space_group": "P4/mmm", "property": "Bader charges", "method": {"name": "r²SCAN, with Bader's analysis of the density", "program": "our DFT code", "known_error": "In our tests on over 100 crystals, our DFT code's and VASP's mean charges of an element differed by 0.01 e in the median, and by about 0.3 e at most, in perchlorates, where our DFT code's match a calculation with all the electrons."}, "notes": ["Sites are numbered by element in the order of the structure's list, and are given only where an element's atoms differ by 0.05 e or more.", "A Bader charge is not an oxidation state: in a salt it's usually smaller, and in an alloy it also counts how the atoms share the space.", "Our own script averages the atoms' charges, and gives any maximum of the density on a bond between two like atoms of a non-metal or metalloid to those atoms.", "Electrons between the atoms, as in an electride, count as an atom's unless the density has a maximum there.", "The values leave out spin–orbit coupling."], "structure": {"cell": {"a": 3.935, "c": 12.01}, "sites": [["Ti", "2g", 0, 0, 0.3368], ["Pd", "1c", 0.5, 0.5, 0], ["Pd", "2e", 0, 0.5, 0.5], ["Pd", "2h", 0.5, 0.5, 0.3414], ["Pd", "4i", 0, 0.5, 0.1844], ["Te", "1a", 0, 0, 0]], "relaxed_in": "r²SCAN", "starting_structure": "a calculated one from the Alexandria database"}, "values": {"mean_charges_e": {"Ti": 1.6, "Pd": -0.37, "Te": 0.14}, "charges_of_unlike_sites_e": {"Pd1": -0.13, "Pd2": -0.51, "Pd3": -0.45, "Pd4": -0.32}, "mean_basin_volumes_Å3": {"Ti": 9.6, "Pd": 16.3, "Te": 20.2}}, "ground_state": {"method": "r²SCAN", "program": "our DFT code", "energy_above_hull_meV_per_atom": 31, "magnetic_order": "none"}, "run_times": {"this_property": ["Our DFT code, r²SCAN single point with Bader charges (12 atoms, 486 k-points): 75 s on 4 vCPUs (Intel Xeon)."]}}